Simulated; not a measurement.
{"formula": "Ti(SeO3)2", "space_group": "P2_1/c", "property": "spin–orbit splittings at the band edges", "method": {"name": "r²SCAN with spin–orbit coupling", "program": "dft", "known_error": "In our tests on 11 semiconductors with no atom heavier than tellurium, r²SCAN's split-off energies were typically 5% under the measured ones (in Carrier and Wei, arXiv:cond-mat/0403409), while its gaps are usually too narrow, and its spin splittings have had only one test against measurement (Sakano et al., arXiv:1205.3005)."}, "notes": ["The bands, and so the gap, were made self-consistent with spin–orbit coupling, with no atom moved.", "The crystal has an inversion, which with time reversal keeps every level twofold, so no band's spins are split.", "Coordinates of k are in the reciprocal axes of the conventional cell.", "The remaining notes are on the crystal's structure and ground state.", "The gap in r²SCAN is typically 20 to 30% too narrow, by our tests."], "structure": {"cell": {"a": 4.772, "b": 8.33, "c": 6.846, "beta": 110.91}, "sites": [["Ti", "2a", 0, 0, 0], ["Se", "4e", 0.3656, 0.1417, 0.6784], ["O", "4e", 0.1005, 0.0527, 0.7526], ["O", "4e", 0.26, 0.1616, 0.1712], ["O", "4e", 0.3341, 0.6539, 0.5933]], "relaxed_in": "r²SCAN", "starting_structure": "a measured one from the Crystallography Open Database"}, "values": {"r²SCAN_gap_without_the_coupling_eV": 2.93, "r²SCAN_gap_with_the_coupling_eV": 2.91, "valence_top_at": "near k = (0, 0, 0.37)", "conduction_bottom_at": "zone-boundary point k = (0.5, 0.5, −0.5)", "valence_spin_splitting_meV": 0, "valence_spin_splitting_coefficient_α_eV_Å": 0, "conduction_spin_splitting_meV": 0, "conduction_spin_splitting_coefficient_α_eV_Å": 0}, "ground_state": {"method": "r²SCAN", "program": "dft", "energy_above_hull_meV_per_atom": 0, "magnetic_order": "none"}, "notes_on_the_results": {"notes": ["Without the coupling, neither edge is a threefold level that lies clear of the other bands, so no split-off energy is given."]}, "run_times": {"this_property": ["r²SCAN+SOC single point with band energies (18 atoms, 40 k-points, with a search for the band edges): 11 min on 16 vCPUs (AMD EPYC)."]}}